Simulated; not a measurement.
{"formula": "MgGaBi2", "space_group": "P4/mmm", "property": "Bader charges", "method": {"name": "r²SCAN+rVV10, with Bader's analysis of the density", "program": "our DFT code", "known_error": "In our tests on over 100 crystals, our DFT code's and VASP's mean charges of an element differed by 0.01 e in the median, and by about 0.3 e at most, in perchlorates, where our DFT code's match a calculation with all the electrons."}, "notes": ["A Bader charge is not an oxidation state: in a salt it's usually smaller, and in an alloy it also counts how the atoms share the space.", "Our own script averages the atoms' charges, and gives any maximum of the density on a bond between two like atoms of a non-metal or metalloid to those atoms.", "Electrons between the atoms, as in an electride, count as an atom's unless the density has a maximum there.", "The values leave out spin–orbit coupling."], "structure": {"cell": {"a": 3.967, "c": 6.555}, "sites": [["Mg", "1a", 0, 0, 0], ["Ga", "1b", 0, 0, 0.5], ["Bi", "2h", 0.5, 0.5, 0.2456]], "relaxed_in": "r²SCAN+rVV10", "starting_structure": "a calculated one from the Alexandria database"}, "values": {"mean_charges_e": {"Mg": 1.48, "Ga": -0.04, "Bi": -0.72}, "mean_basin_volumes_Å3": {"Mg": 8.2, "Ga": 22.8, "Bi": 36.1}}, "ground_state": {"method": "r²SCAN+rVV10", "program": "our DFT code", "energy_above_hull_meV_per_atom": 204, "magnetic_order": "none"}, "run_times": {"this_property": ["Our DFT code, r²SCAN+rVV10 single point with Bader charges (4 atoms, 2,016 k-points): 25 s on 4 vCPUs (Intel Xeon)."]}}